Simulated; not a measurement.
{"formula": "TlIn3S5", "space_group": "C2/m", "property": "infrared spectrum", "method": {"name": "r²SCAN, from the harmonic vibrations at Γ and the Born charges", "program": "dft", "known_error": "In our tests of r²SCAN on 200 measured infrared and Raman lines of 41 crystals, half of the frequencies were within 1.6% and nine in ten within 7%, soft ones worst, but no intensity was compared with a measurement."}, "notes": ["By symmetry, the optical modes are 16Ag + 8Bg, seen in Raman spectra alone; and 9Au + 18Bu, seen in infrared spectra alone.", "Only a few kinds of bond are examined in naming a mode's motion, so it may also stretch others.", "The lines are at their harmonic, transverse frequencies. Stability away from Γ wasn't calculated. Intensities are areas, averaged over directions and for a mole of the formula as it's written. A relative one has the largest as 100, and is null where symmetry forbids the line. Brackets give the direction of the field that is absorbed. Only the main shares of the kinetic energy are given.", "The values leave out spin–orbit coupling.", "The remaining notes are on the crystal's structure and ground state.", "The gap in r²SCAN is typically 20 to 30% too narrow, by our tests."], "structure": {"cell": {"a": 20.585, "b": 3.86, "c": 12.926, "beta": 121.52}, "sites": [["Tl", "4i", 0.2372, 0, 0.2987], ["In", "2a", 0, 0, 0], ["In", "2c", 0, 0, 0.5], ["In", "4i", 0.3374, 0, 0.0986], ["In", "4i", 0.4537, 0, 0.6947], ["S", "4i", 0.0725, 0, 0.8894], ["S", "4i", 0.113, 0, 0.4498], ["S", "4i", 0.239, 0, 0.8709], ["S", "4i", 0.4128, 0, 0.8442], ["S", "4i", 0.4357, 0, 0.3435]], "relaxed_in": "r²SCAN", "starting_structure": "a measured one from the Crystallography Open Database"}, "values": {"infrared_active_lines": 27, "strongest_line_cm-1": 170, "its_intensity_km_per_mol": 1113, "total_intensity_km_per_mol": 4022, "highest_polar_longitudinal_frequency_cm-1": 347, "lines": [{"frequency_cm-1": 23, "symmetry": "Bg", "relative_intensity": null, "raman_active": true, "kinetic_energy": "Tl 99%"}, {"frequency_cm-1": 26, "symmetry": "Bu (⊥ b)", "relative_intensity": 2, "raman_active": false, "kinetic_energy": "Tl 51%, In 33%, S 16%"}, {"frequency_cm-1": 26, "symmetry": "Au (∥ b)", "relative_intensity": 0, "raman_active": false, "kinetic_energy": "Tl 57%, In 34%"}, {"frequency_cm-1": 32, "symmetry": "Ag", "relative_intensity": null, "raman_active": true, "kinetic_energy": "Tl 94%"}, {"frequency_cm-1": 36, "symmetry": "Au (∥ b)", "relative_intensity": 5, "raman_active": false, "kinetic_energy": "In 65%, S 21%"}, {"frequency_cm-1": 37, "symmetry": "Bu (⊥ b)", "relative_intensity": 2, "raman_active": false, "kinetic_energy": "Tl 55%, In 33%"}, {"frequency_cm-1": 37, "symmetry": "Ag", "relative_intensity": null, "raman_active": true, "kinetic_energy": "Tl 75%, In 20%"}, {"frequency_cm-1": 41, "symmetry": "Bg", "relative_intensity": null, "raman_active": true, "kinetic_energy": "In 85%, S 15%"}, {"frequency_cm-1": 51, "symmetry": "Ag", "relative_intensity": null, "raman_active": true, "kinetic_energy": "In 54%, Tl 27%, S 19%"}, {"frequency_cm-1": 56, "symmetry": "Au (∥ b)", "relative_intensity": 0, "raman_active": false, "kinetic_energy": "In 85%, S 15%"}, {"frequency_cm-1": 58, "symmetry": "Bu (⊥ b)", "relative_intensity": 3, "raman_active": false, "kinetic_energy": "In 54%, S 24%, Tl 23%"}, {"frequency_cm-1": 65, "symmetry": "Bu (⊥ b)", "relative_intensity": 1, "raman_active": false, "kinetic_energy": "In 77%"}, {"frequency_cm-1": 72, "symmetry": "Bg", "relative_intensity": null, "raman_active": true, "kinetic_energy": "In 82%, S 18%"}, {"frequency_cm-1": 82, "symmetry": "Au (∥ b)", "relative_intensity": 0, "raman_active": false, "kinetic_energy": "In 83%, S 17%"}, {"frequency_cm-1": 83, "symmetry": "Ag", "relative_intensity": null, "raman_active": true, "kinetic_energy": "In 83%, S 17%"}, {"frequency_cm-1": 84, "symmetry": "Bu (⊥ b)", "relative_intensity": 2, "raman_active": false, "kinetic_energy": "In 82%, S 16%"}, {"frequency_cm-1": 100, "symmetry": "Ag", "relative_intensity": null, "raman_active": true, "kinetic_energy": "In 69%, S 29%"}, {"frequency_cm-1": 105, "symmetry": "Bu (⊥ b)", "relative_intensity": 4, "raman_active": false, "kinetic_energy": "In 76%, S 21%"}, {"frequency_cm-1": 129, "symmetry": "Bu (⊥ b)", "relative_intensity": 10, "raman_active": false, "kinetic_energy": "In 53%, S 46%"}, {"frequency_cm-1": 129, "symmetry": "Ag", "relative_intensity": null, "raman_active": true, "kinetic_energy": "S 58%, In 41%"}, {"frequency_cm-1": 146, "symmetry": "Bu (⊥ b)", "relative_intensity": 12, "raman_active": false, "kinetic_energy": "In 72%, S 28%"}, {"frequency_cm-1": 150, "symmetry": "Bg", "relative_intensity": null, "raman_active": true, "kinetic_energy": "S 97%", "motion": "stretches In–S"}, {"frequency_cm-1": 156, "symmetry": "Au (∥ b)", "relative_intensity": 1, "raman_active": false, "kinetic_energy": "S 90%", "motion": "stretches In–S"}, {"frequency_cm-1": 158, "symmetry": "Bu (⊥ b)", "relative_intensity": 25, "raman_active": false, "kinetic_energy": "In 54%, S 46%", "motion": "stretches In–S"}, {"frequency_cm-1": 163, "symmetry": "Ag", "relative_intensity": null, "raman_active": true, "kinetic_energy": "S 77%, In 22%"}, {"frequency_cm-1": 170, "symmetry": "Au (∥ b)", "relative_intensity": 100, "raman_active": false, "kinetic_energy": "S 71%, In 29%", "motion": "stretches In–S"}, {"frequency_cm-1": 178, "symmetry": "Ag", "relative_intensity": null, "raman_active": true, "kinetic_energy": "S 65%, In 35%"}, {"frequency_cm-1": 183, "symmetry": "Bg", "relative_intensity": null, "raman_active": true, "kinetic_energy": "S 99%", "motion": "stretches In–S"}, {"frequency_cm-1": 186, "symmetry": "Bu (⊥ b)", "relative_intensity": 6, "raman_active": false, "kinetic_energy": "S 70%, In 30%"}, {"frequency_cm-1": 202, "symmetry": "Bg", "relative_intensity": null, "raman_active": true, "kinetic_energy": "S 94%", "motion": "stretches In–S"}, {"frequency_cm-1": 211, "symmetry": "Ag", "relative_intensity": null, "raman_active": true, "kinetic_energy": "S 89%", "motion": "stretches In–S"}, {"frequency_cm-1": 217, "symmetry": "Bu (⊥ b)", "relative_intensity": 48, "raman_active": false, "kinetic_energy": "S 69%, In 30%", "motion": "stretches In–S"}, {"frequency_cm-1": 221, "symmetry": "Au (∥ b)", "relative_intensity": 14, "raman_active": false, "kinetic_energy": "S 87%", "motion": "stretches In–S"}, {"frequency_cm-1": 230, "symmetry": "Ag", "relative_intensity": null, "raman_active": true, "kinetic_energy": "S 85%", "motion": "stretches In–S"}, {"frequency_cm-1": 233, "symmetry": "Bg", "relative_intensity": null, "raman_active": true, "kinetic_energy": "S 89%", "motion": "stretches In–S"}, {"frequency_cm-1": 240, "symmetry": "Bu (⊥ b)", "relative_intensity": 19, "raman_active": false, "kinetic_energy": "S 87%", "motion": "stretches In–S"}, {"frequency_cm-1": 244, "symmetry": "Au (∥ b)", "relative_intensity": 20, "raman_active": false, "kinetic_energy": "S 80%, In 20%", "motion": "stretches In–S"}, {"frequency_cm-1": 244, "symmetry": "Ag", "relative_intensity": null, "raman_active": true, "kinetic_energy": "S 90%", "motion": "stretches In–S"}, {"frequency_cm-1": 248, "symmetry": "Bu (⊥ b)", "relative_intensity": 50, "raman_active": false, "kinetic_energy": "S 81%, In 19%", "motion": "stretches In–S"}, {"frequency_cm-1": 253, "symmetry": "Bu (⊥ b)", "relative_intensity": 16, "raman_active": false, "kinetic_energy": "S 81%, In 19%", "motion": "stretches In–S"}, {"frequency_cm-1": 256, "symmetry": "Bg", "relative_intensity": null, "raman_active": true, "kinetic_energy": "S 88%", "motion": "stretches In–S"}, {"frequency_cm-1": 265, "symmetry": "Au (∥ b)", "relative_intensity": 2, "raman_active": false, "kinetic_energy": "S 87%", "motion": "stretches In–S"}, {"frequency_cm-1": 274, "symmetry": "Bu (⊥ b)", "relative_intensity": 0, "raman_active": false, "kinetic_energy": "S 92%", "motion": "stretches In–S"}, {"frequency_cm-1": 279, "symmetry": "Ag", "relative_intensity": null, "raman_active": true, "kinetic_energy": "S 95%", "motion": "stretches In–S"}, {"frequency_cm-1": 286, "symmetry": "Bu (⊥ b)", "relative_intensity": 5, "raman_active": false, "kinetic_energy": "S 79%, In 21%", "motion": "stretches In–S"}, {"frequency_cm-1": 293, "symmetry": "Ag", "relative_intensity": null, "raman_active": true, "kinetic_energy": "S 93%", "motion": "stretches In–S"}, {"frequency_cm-1": 309, "symmetry": "Ag", "relative_intensity": null, "raman_active": true, "kinetic_energy": "S 93%", "motion": "stretches In–S"}, {"frequency_cm-1": 315, "symmetry": "Bu (⊥ b)", "relative_intensity": 6, "raman_active": false, "kinetic_energy": "S 80%, In 20%", "motion": "stretches In–S"}, {"frequency_cm-1": 320, "symmetry": "Ag", "relative_intensity": null, "raman_active": true, "kinetic_energy": "S 87%", "motion": "stretches In–S"}, {"frequency_cm-1": 337, "symmetry": "Ag", "relative_intensity": null, "raman_active": true, "kinetic_energy": "S 97%", "motion": "stretches In–S"}, {"frequency_cm-1": 340, "symmetry": "Bu (⊥ b)", "relative_intensity": 6, "raman_active": false, "kinetic_energy": "S 91%", "motion": "stretches In–S"}]}, "ground_state": {"method": "r²SCAN", "program": "dft", "energy_above_hull_meV_per_atom": 0, "magnetic_order": "none"}, "notes_on_the_results": {"notes": ["The Born charges, as means over directions and each element's atoms, are 2.07 for Tl, 3.51 for In and −2.52 for S. A line's dipole needn't follow from the mean Born charges, since their principal values run from 2.29 to 4.34 for In and from −3.09 to −1.72 for S."]}, "run_times": {"this_property": ["r²SCAN DFPT Γ-point phonons, permittivity and Born charges with their ground state (18 atoms, 40 k-points, further k-points of its own for the field's response): 7 s on one H100 GPU.", "r²SCAN DFPT Γ-point phonons with their ground state (18 atoms, 144 k-points): 83 s on 16 vCPUs (AMD EPYC).", "Together these used 22 vCPU-minutes and 7 s of an H100."]}}